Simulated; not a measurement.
{"formula": "CaHfS3", "space_group": "Pnma", "property": "phonon spectrum", "method": {"name": "harmonic phonons by finite displacements in r²SCAN", "program": "The DFT code for the forces and phonopy 4.13 for the interpolation, with our own scripts for the force constants and sums", "known_error": "In our tests of r²SCAN on insulators without moments, the highest optical frequency at Γ, without any longitudinal shift, was typically 1.3% from the measured one (91 crystals) and the entropy at 298 K 1.2% (62), with nine in ten within about 6 and 4%, but one soft polar mode was 30% too low."}, "notes": ["The force constants are from frozen waves at 8 distinct wavevectors, on a superlattice that is at least 13 Å across.", "The LO–TO splitting is from Born charges and ε∞ found by perturbation theory with r²SCAN.", "The sums over the modes are given whether or not the crystal survives to each temperature, and leave out anharmonicity and thermal expansion.", "An instability between the calculated wavevectors could be missed, as could a weak one to a uniform strain.", "The Debye temperature is that of a Debye spectrum with the same mean frequency, and can lie far from the usual one, which rests on the sound waves.", "The dispersion's lines are in the reciprocal axes of the conventional cell, and run from Γ up to the wave that doubles the primitive cell. A point with * is interpolated, which is least sure for the lowest branches, and can make a real mode imaginary. At ζ = 0 the longitudinal modes have their shift for that direction.", "Wavevectors q are in the reciprocal axes of the conventional cell.", "The values leave out spin–orbit coupling.", "The remaining notes are on the crystal's structure and ground state.", "The gap in r²SCAN is typically 20 to 30% too narrow, by our tests."], "structure": {"cell": {"a": 6.999, "b": 9.562, "c": 6.533}, "sites": [["Ca", "4c", 0.0908, 0.25, 0.4681], ["Hf", "4a", 0, 0, 0], ["S", "4c", 0.4672, 0.25, 0.622], ["S", "8d", 0.1911, 0.5616, 0.6841]], "relaxed_in": "r²SCAN", "starting_structure": "a calculated one from the Materials Project"}, "values": {"has_imaginary_modes": false, "highest_frequency_cm-1": 416, "optical_frequencies_at_gamma_cm-1": [37, 54, 66, 80, 85, 85, 89, 93, 104, 110, 119, 122, 123, 124, 124, 134, 138, 147, 147, 154, 157, 160, 161, 163, 164, 172, 179, 179, 185, 195, 200, 202, 207, 209, 216, 218, 231, 239, 241, 244, 252, 254, 258, 259, 269, 282, 283, 293, 297, 301, 306, 311, 311, 317, 387, 400, 416], "frequencies_at_zone_boundary_cm-1": {"q = (0, 1/2, 0)": [35, 35, 46, 46, 79, 79, 83, 83, 89, 89, 98, 98, 112, 112, 115, 115, 132, 132, 137, 137, 140, 140, 152, 152, 165, 165, 171, 171, 181, 181, 186, 186, 193, 193, 211, 211, 217, 217, 227, 227, 246, 246, 250, 250, 255, 255, 261, 261, 289, 289, 299, 299, 306, 306, 314, 314, 384, 384, 409, 409], "q = (1/2, 0, 1/2)": [45, 45, 52, 52, 61, 61, 71, 71, 79, 79, 111, 111, 111, 111, 112, 112, 126, 126, 136, 136, 140, 140, 151, 151, 170, 170, 171, 171, 183, 183, 197, 197, 206, 206, 211, 211, 218, 218, 223, 223, 239, 239, 246, 246, 258, 258, 269, 269, 283, 283, 294, 294, 297, 297, 313, 313, 388, 388, 401, 401], "q = (0, 0, 1/2)": [50, 50, 65, 65, 69, 69, 74, 74, 87, 87, 103, 103, 108, 108, 130, 130, 136, 136, 143, 143, 149, 149, 159, 159, 163, 163, 173, 173, 177, 177, 184, 184, 192, 192, 202, 202, 206, 206, 229, 229, 238, 238, 248, 248, 265, 265, 276, 276, 291, 291, 297, 297, 304, 304, 307, 307, 389, 389, 403, 403], "q = (1/2, 0, 0)": [54, 54, 63, 63, 68, 68, 83, 83, 94, 94, 106, 106, 121, 121, 126, 126, 133, 133, 138, 138, 142, 142, 146, 146, 152, 152, 175, 175, 183, 183, 190, 190, 194, 194, 207, 207, 207, 207, 226, 226, 232, 232, 251, 251, 262, 262, 274, 274, 292, 292, 305, 305, 306, 306, 312, 312, 394, 394, 402, 402], "q = (0, 1/2, 1/2)": [56, 56, 66, 66, 74, 74, 82, 82, 88, 88, 91, 91, 123, 123, 133, 133, 140, 140, 144, 144, 152, 152, 154, 154, 164, 164, 168, 168, 173, 173, 182, 182, 187, 187, 194, 194, 222, 222, 229, 229, 241, 241, 245, 245, 267, 267, 269, 269, 297, 297, 301, 301, 301, 301, 307, 307, 397, 397, 398, 398], "q = (1/2, 1/2, 1/2)": [56, 56, 56, 56, 73, 73, 73, 73, 86, 86, 86, 86, 113, 113, 113, 113, 142, 142, 142, 142, 148, 148, 148, 148, 173, 173, 173, 173, 185, 185, 185, 185, 205, 205, 205, 205, 222, 222, 222, 222, 243, 243, 243, 243, 261, 261, 261, 261, 292, 292, 292, 292, 307, 307, 307, 307, 396, 396, 396, 396], "q = (1/2, 1/2, 0)": [61, 61, 61, 61, 85, 85, 85, 85, 89, 89, 89, 89, 131, 131, 131, 131, 138, 138, 138, 138, 150, 150, 150, 150, 161, 161, 161, 161, 183, 183, 183, 183, 197, 197, 197, 197, 218, 218, 218, 218, 243, 243, 243, 243, 266, 266, 266, 266, 302, 302, 302, 302, 308, 308, 308, 308, 399, 399, 399, 399]}, "dispersion_cm-1": {"(ζ, 0, 0)": {"ζ = 0": [0, 0, 0, 37, 54, 66, 80, 85, 89, 91, 93, 110, 119, 122, 123, 124, 124, 125, 134, 139, 147, 147, 154, 157, 160, 161, 164, 164, 172, 179, 179, 185, 200, 202, 207, 209, 216, 218, 219, 231, 241, 244, 244, 252, 254, 259, 269, 279, 282, 283, 297, 301, 306, 311, 311, 317, 387, 387, 400, 416], "ζ = 1/4*": [35, 37, 48, 62, 66, 68, 83, 84, 90, 96, 98, 102, 105, 117, 122, 124, 128, 136, 137, 141, 143, 150, 151, 152, 156, 157, 168, 174, 175, 181, 186, 187, 200, 201, 208, 208, 211, 213, 214, 229, 238, 239, 243, 255, 258, 263, 268, 278, 286, 291, 296, 301, 308, 310, 311, 316, 389, 390, 399, 413], "ζ = 1/2": [54, 54, 63, 63, 68, 68, 83, 83, 94, 94, 106, 106, 121, 121, 126, 126, 133, 133, 138, 138, 142, 142, 146, 146, 152, 152, 175, 175, 183, 183, 190, 190, 194, 194, 207, 207, 207, 207, 226, 226, 232, 232, 251, 251, 262, 262, 274, 274, 292, 292, 305, 305, 306, 306, 312, 312, 394, 394, 402, 402]}, "(0, ζ, 0)": {"ζ = 0": [0, 0, 0, 37, 55, 66, 80, 85, 88, 89, 93, 104, 110, 119, 122, 123, 125, 134, 139, 147, 147, 154, 157, 157, 160, 163, 164, 165, 172, 179, 179, 185, 195, 203, 207, 209, 216, 219, 231, 239, 241, 242, 244, 252, 254, 258, 259, 269, 282, 283, 293, 301, 306, 311, 311, 317, 379, 387, 400, 416], "ζ = 1/4*": [21, 27, 40, 48, 54, 75, 81, 82, 84, 94, 96, 106, 106, 115, 118, 123, 128, 132, 137, 141, 141, 148, 152, 160, 164, 164, 165, 170, 173, 181, 182, 187, 191, 200, 207, 212, 217, 219, 225, 235, 241, 247, 247, 252, 255, 256, 257, 267, 285, 289, 292, 303, 305, 309, 312, 316, 380, 386, 403, 414], "ζ = 1/2": [35, 35, 46, 46, 79, 79, 83, 83, 89, 89, 98, 98, 112, 112, 115, 115, 132, 132, 137, 137, 140, 140, 152, 152, 165, 165, 171, 171, 181, 181, 186, 186, 193, 193, 211, 211, 217, 217, 227, 227, 246, 246, 250, 250, 255, 255, 261, 261, 289, 289, 299, 299, 306, 306, 314, 314, 384, 384, 409, 409]}, "(0, 0, ζ)": {"ζ = 0": [0, 0, 0, 37, 54, 66, 85, 85, 86, 89, 104, 107, 110, 119, 122, 123, 124, 125, 134, 139, 147, 150, 157, 160, 161, 163, 164, 166, 172, 179, 185, 194, 195, 200, 203, 207, 209, 216, 224, 235, 239, 241, 244, 254, 258, 259, 269, 281, 282, 283, 293, 297, 301, 311, 311, 317, 377, 387, 400, 416], "ζ = 1/4*": [29, 39, 51, 57, 63, 66, 82, 83, 87, 88, 94, 97, 114, 119, 120, 125, 130, 131, 135, 142, 150, 152, 153, 155, 167, 167, 169, 176, 178, 178, 181, 188, 193, 194, 202, 204, 209, 215, 217, 236, 239, 240, 244, 251, 260, 264, 271, 281, 285, 286, 296, 296, 303, 307, 311, 313, 381, 391, 397, 413], "ζ = 1/2": [50, 50, 65, 65, 69, 69, 74, 74, 87, 87, 103, 103, 108, 108, 130, 130, 136, 136, 143, 143, 149, 149, 159, 159, 163, 163, 173, 173, 177, 177, 184, 184, 192, 192, 202, 202, 206, 206, 229, 229, 238, 238, 248, 248, 265, 265, 276, 276, 291, 291, 297, 297, 304, 304, 307, 307, 389, 389, 403, 403]}}, "density_of_states": {"bin_width_cm-1": 25, "percent_of_modes": [0, 2, 8, 10, 6, 11, 10, 10, 9, 7, 7, 6, 7, 0, 0, 4, 2]}, "mean_frequency_cm-1": 194, "mean_frequency_by_element_cm-1": {"Ca": 159, "Hf": 113, "S": 232}, "debye_temperature_of_the_mean_frequency_K": 371, "widest_gap_cm-1": 60, "branch_groups": [{"branches": 56, "range_cm-1": [0, 317], "kinetic_energy_percent": {"S": 57, "Ca": 21, "Hf": 21}}, {"branches": 4, "range_cm-1": [377, 416], "kinetic_energy_percent": {"S": 95}}], "zero_point_energy_meV_per_atom": 36.0, "vibrational_free_energy_meV_per_atom": {"50 K": 36, "100 K": 32, "200 K": 15, "298 K": -12, "600 K": -138, "1000 K": -364}, "vibrational_entropy_J_per_K_mol_atoms": {"50 K": 3.0, "100 K": 9.9, "200 K": 22.2, "298 K": 31.0, "600 K": 47.7, "1000 K": 60.2}, "isochoric_heat_capacity_J_per_K_mol_atoms": {"50 K": 6.1, "100 K": 14.1, "200 K": 20.8, "298 K": 22.9, "600 K": 24.4, "1000 K": 24.7}, "isochoric_specific_heat_at_298_K_J_per_g_K": 0.364, "mean_on_site_force_constant_N_per_m": {"Ca": 69, "Hf": 175, "S": 116}, "rms_displacement_along_one_axis_at_298_K_Å": {"Ca": 0.113, "Hf": 0.082, "S": 0.094}, "rms_displacement_along_one_axis_at_0_K_Å": {"Ca": 0.056, "Hf": 0.033, "S": 0.053}, "rms_displacement_by_axis_at_298_K_Å": {"Ca": {"a": 0.094, "b": 0.128, "c": 0.114}, "Hf": {"a": 0.079, "b": 0.081, "c": 0.086}, "S": {"a": 0.091, "b": 0.097, "c": 0.095}}}, "ground_state": {"method": "r²SCAN", "program": "dft", "energy_above_hull_meV_per_atom": 30, "magnetic_order": "none"}, "notes_on_the_results": {"notes": ["The optical frequencies at Γ are without the shift of the longitudinal modes, which takes none above the highest.", "The zone's boundary is listed only where a wave doubles the cell. The softest mode there has 68% of its kinetic energy on Hf and 22% on S, and moves the atoms mostly along c. Hf moves furthest."]}, "run_times": {"this_property": ["r²SCAN single point (20 atoms, 64 k-points): 23 s on 4 vCPUs (AMD EPYC).", "r²SCAN single point, 80 runs: from 19 s (20 atoms, 64 k-points) to 60 s (40 atoms, 32 k-points) on 16 vCPUs (AMD EPYC), summing to 48 min.", "r²SCAN DFPT permittivity and Born charges with their ground state (20 atoms, 36 k-points, further k-points of its own for the field's response): 1.8 min on 16 vCPUs (AMD EPYC).", "phonopy, phonon spectrum and thermal properties from given force constants (20 atoms): 4 s on 4 vCPUs (AMD EPYC).", "phonopy, phonon density of states from given force constants (20 atoms): 2 s on 4 vCPUs (AMD EPYC).", "phonopy, phonon dispersion from given force constants (20 atoms): 2 s on 4 vCPUs (AMD EPYC).", "Together these used 13 vCPU-hours."]}}